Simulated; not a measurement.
{"formula": "Sc2MgCu2Au2Al", "space_group": "P-4m2", "property": "plasma frequency and Fermi velocity", "method": {"name": "r²SCAN", "program": "The DFT code and BoltzTraP2 26.3.1", "known_error": "In our tests on 28 metals, its plasma frequencies missed the measured ones by 13% in the median and were mostly too high, most of all in the magnets Fe and FeSn, at 1.7 and 2.6 times the measured."}, "notes": ["BoltzTraP2 interpolated the bands from 160 irreducible k-points. The sums over the Fermi surface are at 300 K, without spin–orbit coupling. The plasma frequency is Drude's, unscreened. All electrons are taken to have one mean free path λ, which isn't calculated. Correlations that make electrons heavier are left out."], "structure": {"cell": {"a": 4.519, "c": 6.529}, "sites": [["Sc", "1a", 0, 0, 0], ["Sc", "1c", 0.5, 0.5, 0.5], ["Mg", "1b", 0.5, 0.5, 0], ["Cu", "2g", 0, 0.5, 0.2656], ["Au", "2g", 0, 0.5, 0.7442], ["Al", "1d", 0, 0, 0.5]], "relaxed_in": "r²SCAN", "starting_structure": "a calculated one from the Open Quantum Materials Database"}, "values": {"plasma_frequency_eV": 4.94, "rms_fermi_velocity_1e5_m_per_s": 5.64, "resistivity_times_mean_free_path_1e-16_ohm_m2": 12.1, "lowest_plasma_frequency_eV": 4.94, "highest_plasma_frequency_eV": 4.95, "resistivity_times_mean_free_path_along_best_axis_1e-16_ohm_m2": 12.1, "resistivity_times_mean_free_path_along_worst_axis_1e-16_ohm_m2": 12.1}, "ground_state": {"method": "r²SCAN", "program": "dft", "energy_above_hull_meV_per_atom": 66, "magnetic_order": "none"}, "notes_on_the_results": {"notes": ["The plasma frequency is 4.95 eV in the ab plane and 4.94 along c, with a root mean square of 4.94. On their own k-mesh, these sums have 0.49 states per eV and atom at the Fermi level."]}, "run_times": {"this_property": ["r²SCAN single point with band energies, 2 runs (8 atoms, 360 k-points): 22 s (bands at 63 k-points) and 33 s (bands at 160 k-points) on 4 vCPUs (Intel Xeon).", "r²SCAN single point with band energies (8 atoms, 360 k-points, bands at 320 k-points): 20 s on 16 vCPUs (AMD EPYC).", "BoltzTraP2, band interpolation and Boltzmann transport, 2 runs (8 atoms, 6 bands): 8 s (160 irreducible k-points) and 9 s (63 irreducible k-points) on 4 vCPUs (AMD EPYC).", "Together these used 10 vCPU-minutes."]}}